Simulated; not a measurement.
{"formula": "BaSr2RhO6", "space_group": "P2_1/c", "property": "band gap and magnetic moments under pressure", "method": {"name": "r²SCAN, from cells of slightly less and more volume with the shape and atoms relaxed, at 0 K", "program": "dft", "known_error": "In our tests of r²SCAN on nine mostly stiff crystals without moments, the gap's dE/d ln V was on average 1.0 eV from the measured one and its dE/dP 7 meV per GPa, though a soft crystal's error per GPa can be many times that, and those tests say nothing of a magnet's slopes."}, "notes": ["The remaining notes are on the crystal's structure and ground state.", "r²SCAN can choose the wrong magnetic order, or give one to a crystal that really has none."], "caution": "Some of these results are doubtful; see the notes after them.", "structure": {"cell": {"a": 5.813, "b": 6.309, "c": 10.204, "beta": 123.99}, "sites": [["Ba", "2a", 0, 0, 0], ["Sr", "4e", 0.2199, 0.0489, 0.7343], ["Rh", "2d", 0.5, 0, 0.5], ["O", "4e", 0.1902, 0.1603, 0.4662], ["O", "4e", 0.2598, 0.7493, 0.9113], ["O", "4e", 0.4069, 0.0808, 0.2926]], "relaxed_in": "r²SCAN", "starting_structure": "a calculated one from the Alexandria database"}, "values": {"gap_slope_with_pressure_meV_per_GPa": 2.5, "gap_slope_with_log_volume_eV": -0.24, "least_direct_gap_slope_with_log_volume_eV": -0.49, "log_moment_slope_with_log_volume": 0.11, "hydrostatic_bulk_modulus_GPa": 94.4}, "ground_state": {"method": "r²SCAN", "program": "dft", "energy_above_hull_meV_per_atom": 92, "band_gap_eV": 0.69, "magnetic_order": "antiferromagnetic"}, "notes_on_the_results": {"notes": ["With 2% less and more volume (steps of 0.02 in ln V), and the shape and atoms relaxed, in the same magnetic order, the pressure changes by +1.98 and −1.79 GPa, which is a bulk modulus of 94.4 GPa. Each 1% of volume changes a by 0.23%, b by 0.29% and c by 0.43%, and the angles too.", "The r²SCAN gap changes by +4 meV when squeezed and by −5 meV when stretched, so dE/d ln V is −0.24 eV and dE/dP is 2.5 meV per GPa.", "The least direct gap changes by +9 meV when squeezed and by −10 meV when stretched, so its dE/d ln V is −0.49 eV and its dE/dP is 5.2 meV per GPa.", "The integral of the spin density's size, which is 0.30 μB per atom, changes by −0.22% when squeezed and by +0.22% when stretched, so d ln m/d ln V is 0.11.", "A slope of under 1 eV in the volume is within the method's error, so even its sign is unsure.", "The remaining notes are on the crystal's structure and ground state.", "Without a U, the gap in r²SCAN of a compound with moments on an open d shell can be several times too narrow.", "The ground state leaves out spin–orbit coupling, which is strong on Rh, and can change or remove the moments, and with them the order and any gap."]}, "run_times": {"this_property": ["r²SCAN relaxation in a fixed cell, 7 runs (40 atoms, 72 k-points, spin-polarised): from 29 s (3 steps) to 2.1 min (5 steps) on 16 vCPUs, summing to 9.3 min.", "r²SCAN single point with band energies, 3 runs (40 atoms, 72 k-points, bands at 29 k-points, spin-polarised): 71 to 85 s each on 16 vCPUs (Intel Xeon), summing to 4.0 min.", "Together these used 3.5 vCPU-hours."]}}